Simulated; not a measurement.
{"formula": "CsLiCl2", "space_group": "C2/c", "property": "Raman spectrum", "method": {"name": "harmonic modes at Γ, from force constants by displacements in r²SCAN+rVV10, and Born charges and Raman tensors by perturbation theory in r²SCAN, with Placzek's formula for a powder's areas at 532 nm and 300 K, off resonance", "program": "The DFT code, with our own scripts for the modes, their symmetries and their areas", "known_error": "In our tests on 40 insulators, half of 110 measured Raman lines were met within 1.4%, and nine in ten within 7%; the line of largest area was the one that is measured strongest in 8 of 10 crystals (whose spectra we took from memory), and no efficiency was set against a measured one."}, "notes": ["Strongest means of largest area. Widths aren't calculated, and a narrow line may stand taller.", "Only a few kinds of bond are examined in naming a mode's motion, so it may also stretch others.", "The remaining notes are on the crystal's structure and ground state.", "The gap of a halide in r²SCAN+rVV10 is typically 25 to 35% too narrow, by our tests."], "values": {"lines_allowed_by_symmetry": 24, "strongest_line_cm-1": 185, "strongest_line_percent_of_area": 21, "strongest_line_efficiency_1e-9_per_cm_per_sr": 9.0, "total_efficiency_1e-9_per_cm_per_sr": 43, "lines": [{"frequency_cm-1": 42, "symmetry": "Bg", "area_percent_of_strongest": null, "kinetic_energy_and_motion": "Cs 88%"}, {"frequency_cm-1": 50, "symmetry": "Ag", "area_percent_of_strongest": null, "kinetic_energy_and_motion": "Cs 86%"}, {"frequency_cm-1": 51, "symmetry": "Bg", "area_percent_of_strongest": "<1", "kinetic_energy_and_motion": "Cs 94%"}, {"frequency_cm-1": 54, "symmetry": "Ag", "area_percent_of_strongest": 5, "kinetic_energy_and_motion": "Cs 96%"}, {"frequency_cm-1": 58, "symmetry": "Bg", "area_percent_of_strongest": 33, "kinetic_energy_and_motion": "Cs 89%"}, {"frequency_cm-1": 62, "symmetry": "Ag", "area_percent_of_strongest": 35, "kinetic_energy_and_motion": "Cs 94%"}, {"frequency_cm-1": 66, "symmetry": "Ag", "area_percent_of_strongest": 64, "kinetic_energy_and_motion": "Cl 84%"}, {"frequency_cm-1": 68, "symmetry": "Bg", "area_percent_of_strongest": 9, "kinetic_energy_and_motion": "Cl 89%"}, {"frequency_cm-1": 86, "symmetry": "Bg", "area_percent_of_strongest": 61, "kinetic_energy_and_motion": "Cl 86%"}, {"frequency_cm-1": 96, "symmetry": "Ag", "area_percent_of_strongest": 36, "kinetic_energy_and_motion": "Cl 95%"}, {"frequency_cm-1": 105, "symmetry": "Bg", "area_percent_of_strongest": 12, "kinetic_energy_and_motion": "Cl 88%"}, {"frequency_cm-1": 117, "symmetry": "Ag", "area_percent_of_strongest": 36, "kinetic_energy_and_motion": "Cl 93%"}, {"frequency_cm-1": 118, "symmetry": "Bg", "area_percent_of_strongest": 3, "kinetic_energy_and_motion": "Cl 88%"}, {"frequency_cm-1": 144, "symmetry": "Ag", "area_percent_of_strongest": 49, "kinetic_energy_and_motion": "Cl 93%"}, {"frequency_cm-1": 149, "symmetry": "Bg", "area_percent_of_strongest": 1, "kinetic_energy_and_motion": "Cl 92%"}, {"frequency_cm-1": 156, "symmetry": "Bg", "area_percent_of_strongest": 1, "kinetic_energy_and_motion": "Cl 94%"}, {"frequency_cm-1": 185, "symmetry": "Ag", "area_percent_of_strongest": 100, "kinetic_energy_and_motion": "Cl 98%"}, {"frequency_cm-1": 209, "symmetry": "Bg", "area_percent_of_strongest": 3, "kinetic_energy_and_motion": "Cl 97%"}, {"frequency_cm-1": 319, "symmetry": "Bg", "area_percent_of_strongest": 8, "kinetic_energy_and_motion": "Li 90%; stretches Li–Cl"}, {"frequency_cm-1": 323, "symmetry": "Ag", "area_percent_of_strongest": 17, "kinetic_energy_and_motion": "Li 93%; stretches Li–Cl"}, {"frequency_cm-1": 382, "symmetry": "Bg", "area_percent_of_strongest": 2, "kinetic_energy_and_motion": "Li 83%, Cl 17%; stretches Li–Cl"}, {"frequency_cm-1": 390, "symmetry": "Ag", "area_percent_of_strongest": "<1", "kinetic_energy_and_motion": "Li 98%; stretches Li–Cl"}, {"frequency_cm-1": 427, "symmetry": "Ag", "area_percent_of_strongest": 2, "kinetic_energy_and_motion": "Li 97%; stretches Li–Cl"}, {"frequency_cm-1": 430, "symmetry": "Bg", "area_percent_of_strongest": "<1", "kinetic_energy_and_motion": "Li 90%; stretches Li–Cl"}], "optical_modes_by_where_symmetry_allows_them": {"Raman": "11Ag + 13Bg", "infrared": "10Au + 11Bu"}, "mean_electronic_permittivity": 2.48}, "structure": {"cell": {"a": 7.164, "b": 13.422, "c": 9.691, "beta": 97.26}, "sites": [["Cs", "8f", 0.2216, 0.0983, 0.4364], ["Li", "8f", 0.2409, 0.1974, 0.8665], ["Cl", "4e", 0, 0.3168, 0.25], ["Cl", "4e", 0, 0.8969, 0.25], ["Cl", "8f", 0.2004, 0.3677, 0.9081]], "relaxed_in": "r²SCAN+rVV10", "starting_structure": "a calculated one from the Materials Project"}, "ground_state": {"method": "r²SCAN+rVV10", "program": "dft", "energy_above_hull_meV_per_atom": 2, "magnetic_order": "none"}, "notes_on_the_results": {"notes": ["Its lines under 50 cm⁻¹ aren't counted among the strongest, in the shares or in the efficiencies. They lie close to the laser's own line, and their areas go nearly as the inverse square of an unsure frequency. As calculated, and in percent of the strongest line above 50 cm⁻¹, those areas are 20 at 42 and 11 at 50 cm⁻¹.", "In the vibration at 185 cm⁻¹, with the largest move of an atom taken as 0.1 Å, the first-order changes of length include +0.02 to +0.07 Å for Li–Cl (2.30 to 2.35 Å long, and changing most at 2.35) and −0.06 to +0.01 Å for Cs–Cl (3.46 to 3.74 Å long, and changing most at 3.46).", "For the three strongest lines above 50 cm⁻¹, the sites with at least 15% of the kinetic energy are: Cl3 (91%) in the Ag line at 185 cm⁻¹; Cl1 (71%) in the Ag line at 66 cm⁻¹; Cl3 (62%) and Cl2 (18%) in the Bg line at 86 cm⁻¹. An element's sites are numbered in the structure's order.", "A separate calculation of its harmonic spectrum, by frozen waves, found no imaginary mode at its own wavevectors."]}, "run_times": {"this_property": ["r²SCAN+rVV10 finite-difference Γ-point phonons with their ground state (16 atoms, 24 k-points): 93 s on 16 vCPUs (Intel Xeon).", "r²SCAN DFPT permittivity and Born charges with their ground state (16 atoms, 24 k-points, further k-points of its own for the field's response): 13 s on 16 vCPUs (AMD EPYC).", "r²SCAN DFPT Raman tensors and χ⁽²⁾ with their ground state (16 atoms, 18 k-points, further k-points of its own for the field's response): 1.9 min on 16 vCPUs (Intel Xeon).", "Together these used 59 vCPU-minutes."]}}